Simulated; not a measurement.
{"formula": "Rb3Sr2SbO6", "space_group": "C2/m", "property": "Bader charges", "method": {"name": "r²SCAN, with Bader's analysis of the density", "program": "our DFT code", "known_error": "In our tests on over 100 crystals, our DFT code's and VASP's mean charges of an element differed by 0.01 e in the median, and by about 0.3 e at most, in perchlorates, where our DFT code's match a calculation with all the electrons."}, "notes": ["A Bader charge is not an oxidation state: in a salt it's usually smaller, and in an alloy it also counts how the atoms share the space.", "Our own script averages the atoms' charges, and gives any maximum of the density on a bond between two like atoms of a non-metal or metalloid to those atoms.", "The values leave out spin–orbit coupling.", "The remaining notes are on the crystal's structure and ground state.", "The gap in r²SCAN is typically 20 to 30% too narrow, by our tests."], "structure": {"cell": {"a": 6.176, "b": 10.679, "c": 6.75, "beta": 107.72}, "sites": [["Rb", "2a", 0, 0, 0], ["Rb", "4g", 0, 0.3315, 0], ["Sr", "4h", 0, 0.1666, 0.5], ["Sb", "2d", 0, 0.5, 0.5], ["O", "4i", 0.2855, 0, 0.6803], ["O", "8j", 0.1972, 0.3624, 0.6777]], "relaxed_in": "r²SCAN", "starting_structure": "a calculated one from the Alexandria database"}, "values": {"mean_charges_e": {"Rb": 0.81, "Sr": 1.58, "Sb": 2.91, "O": -1.42}, "mean_basin_volumes_Å3": {"Rb": 24.0, "Sr": 17.2, "Sb": 9.8, "O": 16.0}}, "ground_state": {"method": "r²SCAN", "program": "our DFT code", "energy_above_hull_meV_per_atom": 0, "magnetic_order": "none"}, "run_times": {"this_property": ["Our DFT code, r²SCAN single point with Bader charges (12 atoms, 180 k-points): 28 s on 4 vCPUs (Intel Xeon)."]}}